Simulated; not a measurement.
{"step": "Ti(N(CH3)2)2* + H* → Ti(N(CH3)2)* + HN(CH3)2*", "face": "γ-TiAl(110)", "about": "Part of a network of reactions for the thermal atomic layer deposition of TiAl on itself. The slab was cut from the crystal at rev-vdW-DF2's lattice (a = 2.808, c = 4.064 Å), and is 8.4 Å thick, with its lowest 57% of atoms held and Al outermost. Its indices are those of the usual four-atom cell, whose a is √2 times that one. In rev-vdW-DF2 it had the lowest surface energy, by only 1 to 3%, of 8 endings of 5 low-index faces that aren't polar, each in its smallest cell, at chemical potentials midway between those of the film's equilibria with its two neighbouring solids. In rev-vdW-DF2's tests of this slab with Cl, CO and an adatom, a finer k-mesh than the energies' moved an energy of adsorption by up to 0.02 eV (1.3%), a wider cell (where the site was the same) by 0.02 eV (1.4%), and more held layers by 0.09 eV (6.0%), where the percentages are of those energies' mean size. The film is taken to be this form of the crystal, though it may grow in another, or be amorphous. The clean slab has no moment in rev-vdW-DF2, but r²SCAN+rVV10 has a magnetic state that is 5 meV an atom lower, which isn't used.", "method": "Plane-wave PAW DFT in our DFT code. rev-vdW-DF2 made the structures and vibrations, from starts that learned potentials proposed, and r²SCAN+rVV10, optB88-vdW and RPBE are single points on those structures. optB88-vdW is close kin to rev-vdW-DF2, so their agreement shows little, and RPBE has no dispersion, so it binds large fragments too weakly. A star marks what is adsorbed. Each fragment is alone in its cell on a clean face, where a film that grows is crowded and rough. Energies are electronic, with no zero-point energy unless they say so. The slab is Al48Ti36, with its lowest 48 atoms held, in a cell of 1.37 nm² by 27.5 Å, with a dipole correction. Its k-mesh is 2×2 shifted for structures and 3×3 for energies, which are extrapolated from a Gaussian smearing of 0.2 eV. Each energy had a search for lower electronic states. rev-vdW-DF2's also tested for a magnet, and the other methods have spin only where it found one. Wavenumbers are with the slab held still, so by the reduced mass the stretch of a bond to one of its atoms is too low, by up to about half where that atom is much the lighter. Reactants and products are each at their lowest found, and apart, from runs that aren't among those timed here. Atoms count as bonded within 1.22 times the sum of their covalent radii plus 0.1 Å, and hollows of different stacking aren't told apart.", "search": "The learned potential PET-MAD began 18 scans and 40 guesses with the bonds half made, and refined the lowest, which it also tried at 24 other places. Another learned potential climbed from 32 copies of the lowest tops. DFT tried 3 of the lowest paths, and a lower one may exist. Moves between sites and conformers are taken to be faster than the step. One calculator jumped between all these structures, which is the likely cause of any warning on its trajectory's energy.", "known_errors": ["Against 15 barriers of small molecules on Ru, Rh, Ir and NiAl, derived from measurements (three are those of functionals that match molecular beams, one of them RPBE), the mean absolute error was 0.41 eV (46% of the mean size) in rev-vdW-DF2, 0.50 (55%) in r²SCAN+rVV10, 0.35 (39%) in optB88-vdW and 0.16 (18%) in RPBE. On average rev-vdW-DF2 put the 7 from the gas 0.56 eV (77%) too low, the 5 splittings on the surface 0.29 eV (31%) too low and the 3 recombinations 0.28 eV (22%) too high. In rev-vdW-DF2, 29 differences between them of over 0.2 eV (0.87 on average) were 58% off, and 86% had the right sign. So rev-vdW-DF2 missed our pass mark (0.2 eV and 25%, with differences under 50% off and 85% right in sign). RPBE met it. Trends between faces are barely tested. No measured case had a halogen, a precursor or a large ligand, or was on Mo or a silicide.", "In all 26 whole reactions that were checked against tabulated enthalpies (of metal halides, carbonyls and RuO₄), all four methods put the way from the gaseous precursor to the film too far uphill, by a mean 1.6 to 1.9 eV a molecule (47% to 57% of the mean size). Their spread doesn't show this error, and how it's shared among the steps is unknown.", "A random 162 steps were searched again on PET-MAD alone, about three times as hard and from another seed. In rev-vdW-DF2 its top was over 0.1 eV lower (about 14% of a typical barrier) in 24, and that much higher in 11. Only 10 of the lower ones were converged saddles that lead to the products, and those were at most 0.5 eV lower.", "As a test of the program alone, VASP made r²SCAN+rVV10 single points on the same structures for 1099 steps of smaller fragments without spin. Its barriers differed from our DFT code's by a mean 0.004 eV (0.6% of their mean size), and by at most 0.03."], "outcome": "The top is a saddle that was converged on DFT's forces, with a negative curvature along its mode. DFT relaxations from its two sides gave the structures before and after it. Those could stop at 0.05 eV/Å, so either may be a shelf and no true minimum. It's the highest point of a path of several stages, not all of which DFT followed.", "top_above_the_reactants_eV": {"rev-vdW-DF2": 1.72, "r²SCAN+rVV10": 1.83, "optB88-vdW": 1.73, "RPBE": 1.49, "range": "0.34 eV, 20% of their mean size (0.11 eV without RPBE)"}, "reaction_energy_eV": {"rev-vdW-DF2": 1.11, "r²SCAN+rVV10": 1.19, "optB88-vdW": 1.14, "RPBE": 0.79, "range": "0.40 eV, 38% of their mean size (0.08 eV without RPBE)", "signs": "agree"}, "rates": {"about": "By transition-state theory, at kT/h over the highest in free energy of the top and the two sides, with no tunnelling, diffusion or count of equivalent paths. Where two fragments meet, a constant is per site, and is to be multiplied by both coverages. The adsorbate's atoms vibrate harmonically on a rigid slab, with imaginary modes and those under 50 cm⁻¹ raised to that, which understates the entropy of what is loosely bound.", "°C": [200, 300, 400], "forward": {"rev-vdW-DF2_zero_point_change_to_the_top_eV": -0.03, "rev-vdW-DF2_prefactor_over_the_top_at_300_°C_per_s": "5.0e+13", "log10_rate_constant_per_s": {"rev-vdW-DF2": [-4.4, -1.2, 1.1], "r²SCAN+rVV10": [-5.5, -2.1, 0.3], "optB88-vdW": [-4.5, -1.2, 1.1], "RPBE": [-1.9, 0.9, 2.8], "range": [3.6, 3.0, 2.5], "range_without_RPBE": [1.1, 0.9, 0.8]}}, "backward": {"rev-vdW-DF2_zero_point_change_to_the_top_eV": -0.23, "rev-vdW-DF2_prefactor_over_the_top_at_300_°C_per_s": "1.3e+13", "log10_rate_constant_per_s": {"rev-vdW-DF2": [9.0, 9.8, 10.3], "r²SCAN+rVV10": [8.6, 9.5, 10.1], "optB88-vdW": [9.2, 10.0, 10.5], "RPBE": [7.9, 8.9, 9.6], "range": [1.3, 1.1, 0.9], "range_without_RPBE": [0.6, 0.5, 0.4]}}}, "in_rev-vdW-DF2": {"apart": {"Ti(N(CH3)2)2*": "Ti to 4 Al and 1 Ti; N to 1 Al (×2)", "H*": "H to 1 Al and 2 Ti", "Ti(N(CH3)2)*": "Ti to 4 Al and 1 Ti; N to 1 Al", "HN(CH3)2*": "N to 1 Al"}, "along_the_path": {"before": {"eV_against_the_top_on_the_structures_mesh": -0.89, "parting_Ti1–N15_Å": 1.9, "forming_N15–H20_Å": 2.55, "bonded": "Ti to 4 Al and 1 Ti; N to 1 Al; H to 1 Al"}, "top": {"eV_against_the_top_on_the_structures_mesh": 0.0, "parting_Ti1–N15_Å": 2.04, "forming_N15–H20_Å": 1.44, "bonded": "Ti to 4 Al and 1 Ti; N to 1 Al; H to 1 Al"}, "after": {"eV_against_the_top_on_the_structures_mesh": -0.78, "parting_Ti1–N15_Å": 2.28, "forming_N15–H20_Å": 1.03, "bonded": "Ti to 4 Al and 1 Ti; N to 1 Al"}}, "at_the_top": {"bonds_to_the_slab_Å": {"Ti1–Ti(s)": [2.7], "Ti1–Al(s)": [2.75, 2.81, 2.82, 2.91], "N6–Al(s)": [2.0], "H20–Al(s)": [1.94]}, "own_bonds_Å": {"Ti1–N6": 2.14, "C2–N6": 1.48, "N6–C7": 1.47, "Ti1–N15": 2.04, "C11–N15": 1.46, "N15–C16": 1.45, "Ti1–H20": 1.93}, "bader_charge_e": -0.3, "bader_charges_e": {"Ti1": 1.12, "C2": 0.3, "N6": -1.36, "C7": 0.29, "C11": 0.31, "N15": -1.02, "C16": 0.33}, "work_function_eV": {"clean": 4.29, "with_it": 3.39}, "d_band_centre_of_the_bonded_atoms_when_clean_eV": 1.13, "moment_of_the_cell_μB": 0.58, "largest_move_of_a_slab_atom_Å": 0.2, "wavenumbers_cm-1": "1117i 60 71 80 81 108 115 122 141 157 185 188 216 221 243 244 274 298 384 400 472 503 730 888 893 1022 1027 1055 1069 1093 1095 1122 1146 1199 1213 1324 1379 1381 1398 1404 1409 1417 1426 1428 1432 1433 1449 1453 2858 2866 2874 2876 2903 2922 2924 2938 2961 2984 2994 3007", "structure_Å": "Ti1 0.00 0.00 1.31; C2 -2.44 -0.79 2.97; H3 -2.92 0.07 2.49; H4 -1.98 -0.45 3.92; H5 -3.23 -1.52 3.22; N6 -1.43 -1.40 2.08; C7 -0.87 -2.59 2.74; H8 -1.65 -3.35 2.93; H9 -0.43 -2.32 3.72; H10 -0.09 -3.05 2.11; C11 1.13 0.52 3.85; H12 2.11 0.97 4.05; H13 0.56 0.45 4.79; H14 1.31 -0.51 3.49; N15 0.37 1.28 2.85; C16 0.18 2.67 3.21; H17 -0.43 2.74 4.13; H18 1.15 3.17 3.41; H19 -0.33 3.20 2.40; H20 1.29 1.37 1.75; Ti(s) -0.03 -0.16 -1.39; Al(s) 2.11 -1.53 0.03; Al(s) -2.03 -1.59 0.18; Al(s) 2.20 1.22 0.05; Al(s) -2.04 1.28 -0.01"}}, "doubts": ["Some of these results are doubtful; see the notes after them."], "notes_on_the_results": {"doubts": ["Ti(N(CH3)2)2* has a moment, but r²SCAN+rVV10 would make the whole slab a magnet. So that method ran without spin, and its energy includes rev-vdW-DF2's change with spin, of -0.01 eV.", "Ti(N(CH3)2)2* has a moment in RPBE that differs from rev-vdW-DF2's by over 2 μB, so that energy may include the slab's own magnetism.", "Ti(N(CH3)2)* has a moment, but r²SCAN+rVV10 would make the whole slab a magnet. So that method ran without spin, and its energy includes rev-vdW-DF2's change with spin, of -0.01 eV.", "The top has a moment, but r²SCAN+rVV10 would make the whole slab a magnet. So that method ran without spin, and its energy includes rev-vdW-DF2's change with spin, of -0.02 eV."]}, "run_times": ["a search for a fragment's poses with the learned potential PET-MAD (103 atoms): 836 s on 16 vCPUs (AMD EPYC).", "a search for a step's saddles with the learned potential PET-MAD (104 atoms): 2,336 s on 16 vCPUs (AMD EPYC).", "rev-vdW-DF2 search for a saddle and its ends in our DFT code, with the learned potential PET-MAD choosing the steps, 2 runs (104 atoms): 896 to 2,318 s each on 16 vCPUs (AMD EPYC).", "rev-vdW-DF2 relaxation of a slab in our DFT code (84 atoms): 24 s on 16 vCPUs (AMD EPYC).", "rev-vdW-DF2 single point on a slab in our DFT code, with a search for lower electronic states, 3 runs (84 to 104 atoms): 22 to 315 s each on 16 vCPUs (AMD EPYC, Intel Xeon).", "r²SCAN+rVV10 single point on a slab in our DFT code, with a search for lower electronic states, 2 runs (84 to 104 atoms): 122 to 150 s each on 16 vCPUs (AMD EPYC).", "optB88-vdW single point on a slab in our DFT code, with a search for lower electronic states (84 atoms): 37 s on 16 vCPUs (AMD EPYC).", "RPBE single point on a slab in our DFT code, with a search for lower electronic states (84 atoms): 27 s on 16 vCPUs (AMD EPYC).", "searches for saddles and their ends with a learned potential, and not DFT (104 atoms): 34 s on one shared H100.", "rev-vdW-DF2 single point on a slab in our DFT code, with a search for lower electronic states (104 atoms): 207 s on 32 vCPUs (AMD EPYC).", "optB88-vdW single point on a slab in our DFT code, with a search for lower electronic states (104 atoms): 204 s on 32 vCPUs (AMD EPYC).", "RPBE single point on a slab in our DFT code, with a search for lower electronic states (104 atoms): 304 s on 32 vCPUs (AMD EPYC).", "rev-vdW-DF2 force constants of an adsorbate by finite differences in our DFT code, 4 runs (104 atoms): 867 to 1,507 s each on 16 vCPUs (AMD EPYC, Intel Xeon)."]}